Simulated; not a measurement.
{"material": "amorphous Al₀.₆Ta₀.₄O₁.₉ on Si", "family": "amorphous insulators on silicon, germanium and other cubic channels", "design": {"channel": "Si", "host": "Al", "guest": "Ta", "share": 0.4, "nitrogen": 0}, "what": "one periodic stack of amorphous Al₀.₆Ta₀.₄O₁.₉ and Si(001), with two interfaces", "formula": "Al24Ta16O92Si88", "method": "A stack is periodic, with two abrupt interfaces on Si(001), and has no native oxide, interlayer, hydrogen or fixed charge. The insulator has just enough extra anions to take the electrons of the faces' cut bonds. The insulator was melted and quenched between the faces by the learned potential PET-MAD, with every mass set to 25 u, under restraints that keep the channel whole, its back bonds free of anions, the anions apart and the film unpolarised. Then r²SCAN relaxed it for up to about eight steps at one k-point, with the channel's inner planes held, and lined up the two sides by the potentials at their atoms. The insulator's edges are medians over 6 cells of the glass alone, which PET-MAD quenched and r²SCAN relaxed. They are from PBE0 with 1/ε∞ of exact exchange, in one snapshot of PET-MAD's zero-point and 300 K vibrations. The channel's edges are HSE06's at r²SCAN's lattice, with the valence edge raised as spin–orbit coupling raises r²SCAN's. The code is our DFT code, but for the channel's lattice and spin–orbit shift and the glass's ε∞, which are VASP's.", "check_against_measurements": {"summary": "This method failed its check, against internal photoemission from one group on 12 channels and photoemission from seven groups on silicon. Between channels, a change in the insulator's conduction edge over the channel's valence edge was 0.68 eV off (root mean square), where 0.5 was allowed and predicting no change gives 0.70. A change of insulator was 0.69 eV off for electrons, against 0.64, and 0.87 for holes, against 0.92. Without silica, both were about twice as far off as predicting no change. Against internal photoemission, the conduction edges of insulators other than silica lay 0.5 eV too low on silicon, on average, and 0.5 eV too high on germanium. Barriers for holes were 0.7 eV too high on average, and Al₂O₃'s and HfO₂'s on silicon 0.9 to 2.3 eV too high. Nine of the alloy channels weren't compared, SiGe among them. The channel's gap, which the barrier for electrons subtracts, is unchecked, as are the density, the permittivity and the bonds.", "properties": {}}, "caveats": ["The potential feels no long-range field, and it sets where the ions near the interface end up, and so the interface's dipole. Melting eight pairs again in r²SCAN moved their mean barriers by up to 0.7 eV, and the standard errors leave that out.", "A stack has a gap if r²SCAN gives it over 0.3 eV at its one k-point. The others are averaged in, and the mean is unsound if they are the majority.", "By our own rule, a cell is partly crystallised if its cations' strongest Bragg peak is over half a perfect crystal's. Glassy ones have 0.15 to 0.4 of it, and some lie between.", "The hybrid's gaps of these glasses can miss those of real films by about 2 eV either way. Silica's is 9.9 eV against a measured 8.9 (Afanas'ev and Stesmans, 2000)."], "why_null": "On silicon, melts by this potential put the conduction edges of Al₂O₃, AlN and ZrO₂ 0.9 to 1.7 eV below those from internal photoemission, so such melts' barriers are left null where the cations are mostly Al or mostly Zr.", "against_photoemission": "This very pair wasn't compared. In the check's Al₂O₃ on Si, the insulator's conduction edge over the channel's valence edge is 1.37 eV below the median of 4 series of measurements (whose values span 0.6 eV), and the barrier for holes is 1.87 eV above the median of 6 series of measurements (whose values span 1.0 eV). This design may miss by another amount.", "this_stack": {"electron_barrier_ev": null, "hole_barrier_ev": null, "r2scan_gap_at_one_k_point_ev": 1.058}, "mean_of_all_stacks": {"electron_barrier_ev": null, "hole_barrier_ev": null, "percent_with_a_gap": 70.0}, "partly_crystallised": false, "strongest_bragg_peak_of_the_cations": 0.19, "mean_atom_of_the_channel_faces": {"bonds_to_insulator_anions": 2.0, "bonds_to_insulator_cations": 0.0, "bonds_along_the_face": 0.0, "share_with_under_four_bonds": 0.0}, "largest_force_left_ev_angstrom": 0.095, "quench_ps": 13.8, "structure_from_learned_potential": {"lattice_angstrom": [[10.88, 0.0, 0.0], [0.0, 10.88, 0.0], [0.0, 0.0, 30.621]], "sites_fractional": [["Si", 0.018, 0.015, 0.4458], ["Si", 0.2194, 0.2282, 0.4417], ["Si", 0.0279, 0.5109, 0.4401], ["Si", 0.2199, 0.7301, 0.4408], ["Si", 0.5171, 0.0211, 0.4418], ["Si", 0.7214, 0.2295, 0.4514], ["Si", 0.5123, 0.528, 0.4494], ["Si", 0.7211, 0.7318, 0.4457], ["Si", 0.1256, 0.3708, 0.3946], ["Si", 0.3729, 0.1283, 0.3997], ["Si", 0.1176, 0.8754, 0.3982], ["Si", 0.375, 0.6279, 0.4009], ["Si", 0.6196, 0.3768, 0.4056], ["Si", 0.8688, 0.1264, 0.4048], ["Si", 0.6242, 0.8758, 0.3993], ["Si", 0.8708, 0.6221, 0.4032], ["Si", 0.9926, 0.2458, 0.3555], ["Si", 0.2503, 0.9989, 0.3555], ["Si", 0.9926, 0.7472, 0.3558], ["Si", 0.2545, 0.5003, 0.3547], ["Si", 0.4994, 0.2547, 0.3568], ["Si", 0.7528, 0.0003, 0.3565], ["Si", 0.4984, 0.7515, 0.3554], ["Si", 0.7476, 0.4963, 0.3579], ["Si", 0.125, 0.125, 0.3109], ["Si", 0.375, 0.375, 0.3109], ["Si", 0.125, 0.625, 0.3109], ["Si", 0.375, 0.875, 0.3109], ["Si", 0.625, 0.125, 0.3109], ["Si", 0.875, 0.375, 0.3109], ["Si", 0.625, 0.625, 0.3109], ["Si", 0.875, 0.875, 0.3109], ["Si", 0.0, 0.0, 0.2665], ["Si", 0.25, 0.25, 0.2665], ["Si", 0.0, 0.5, 0.2665], ["Si", 0.25, 0.75, 0.2665], ["Si", 0.5, 0.0, 0.2665], ["Si", 0.75, 0.25, 0.2665], ["Si", 0.5, 0.5, 0.2665], ["Si", 0.75, 0.75, 0.2665], ["Si", 0.125, 0.375, 0.2221], ["Si", 0.375, 0.125, 0.2221], ["Si", 0.125, 0.875, 0.2221], ["Si", 0.375, 0.625, 0.2221], ["Si", 0.625, 0.375, 0.2221], ["Si", 0.875, 0.125, 0.2221], ["Si", 0.625, 0.875, 0.2221], ["Si", 0.875, 0.625, 0.2221], ["Si", 0.0, 0.25, 0.1776], ["Si", 0.25, 0.0, 0.1776], ["Si", 0.0, 0.75, 0.1776], ["Si", 0.25, 0.5, 0.1776], ["Si", 0.5, 0.25, 0.1776], ["Si", 0.75, 0.0, 0.1776], ["Si", 0.5, 0.75, 0.1776], ["Si", 0.75, 0.5, 0.1776], ["Si", 0.125, 0.125, 0.1332], ["Si", 0.375, 0.375, 0.1332], ["Si", 0.125, 0.625, 0.1332], ["Si", 0.375, 0.875, 0.1332], ["Si", 0.625, 0.125, 0.1332], ["Si", 0.875, 0.375, 0.1332], ["Si", 0.625, 0.625, 0.1332], ["Si", 0.875, 0.875, 0.1332], ["Si", 0.9988, 0.0043, 0.0894], ["Si", 0.2567, 0.2448, 0.0891], ["Si", 0.0015, 0.5047, 0.089], ["Si", 0.2476, 0.7513, 0.0867], ["Si", 0.5007, 0.0044, 0.0892], ["Si", 0.7455, 0.2511, 0.0888], ["Si", 0.5003, 0.5031, 0.0873], ["Si", 0.7529, 0.7443, 0.089], ["Si", 0.1327, 0.3763, 0.0493], ["Si", 0.3913, 0.1353, 0.0411], ["Si", 0.1296, 0.892, 0.0436], ["Si", 0.3742, 0.6247, 0.0414], ["Si", 0.6291, 0.3804, 0.0426], ["Si", 0.8692, 0.1245, 0.0455], ["Si", 0.6255, 0.8728, 0.0487], ["Si", 0.8811, 0.6287, 0.0413], ["Si", 0.9858, 0.2724, 0.0088], ["Si", 0.2814, 0.996, 0.9989], ["Si", 0.9814, 0.7896, 0.0021], ["Si", 0.2706, 0.4709, 0.0002], ["Si", 0.4965, 0.2814, 0.9924], ["Si", 0.7606, 0.9763, 0.0033], ["Si", 0.4801, 0.7814, 0.0029], ["Si", 0.7782, 0.4768, 0.9986], ["O", 0.8713, 0.3782, 0.8703], ["O", 0.5864, 0.8599, 0.6381], ["O", 0.8476, 0.6099, 0.6405], ["O", 0.3419, 0.834, 0.6442], ["Ta", 0.1907, 0.8947, 0.631], ["O", 0.934, 0.9892, 0.7206], ["Al", 0.3743, 0.2966, 0.7628], ["O", 0.5247, 0.9244, 0.7116], ["O", 0.0077, 0.1634, 0.6503], ["O", 0.7265, 0.5046, 0.9502], ["Al", 0.0139, 0.6323, 0.6647], ["O", 0.0638, 0.5649, 0.6122], ["O", 0.6337, 0.3354, 0.5745], ["O", 0.6195, 0.6294, 0.4623], ["O", 0.3634, 0.2988, 0.8981], ["O", 0.4202, 0.8906, 0.8787], ["O", 0.2567, 0.7941, 0.4866], ["O", 0.1615, 0.6888, 0.8893], ["O", 0.2933, 0.0791, 0.5331], ["Al", 0.0004, 0.139, 0.5915], ["O", 0.9006, 0.438, 0.5612], ["O", 0.5615, 0.6435, 0.6743], ["O", 0.9752, 0.9491, 0.4927], ["O", 0.9405, 0.5694, 0.914], ["O", 0.2525, 0.0557, 0.9516], ["O", 0.4329, 0.6347, 0.8821], ["O", 0.5427, 0.7564, 0.9546], ["O", 0.8867, 0.3744, 0.9915], ["Al", 0.6207, 0.0129, 0.8293], ["O", 0.8346, 0.8193, 0.79], ["Al", 0.4295, 0.0115, 0.747], ["O", 0.2021, 0.0132, 0.6809], ["Al", 0.5688, 0.9278, 0.5876], ["O", 0.6933, 0.678, 0.8868], ["O", 0.4805, 0.0041, 0.8027], ["Ta", 0.8121, 0.211, 0.779], ["O", 0.3258, 0.5259, 0.6387], ["O", 0.9154, 0.7196, 0.5579], ["O", 0.1971, 0.4596, 0.5495], ["O", 0.8374, 0.1629, 0.9093], ["O", 0.7288, 0.3521, 0.7929], ["Al", 0.6689, 0.9279, 0.681], ["O", 0.1899, 0.3104, 0.6175], ["O", 0.9264, 0.6672, 0.7131], ["O", 0.0723, 0.2343, 0.5498], ["O", 0.2008, 0.8637, 0.5701], ["O", 0.3792, 0.2959, 0.5626], ["Ta", 0.872, 0.8694, 0.5351], ["O", 0.718, 0.9299, 0.5636], ["Al", 0.8961, 0.1087, 0.6856], ["Al", 0.7604, 0.6449, 0.6904], ["Al", 0.7817, 0.3217, 0.5521], ["O", 0.1223, 0.1194, 0.4569], ["O", 0.1257, 0.6191, 0.4542], ["Al", 0.2837, 0.6222, 0.8595], ["O", 0.0781, 0.7837, 0.6543], ["O", 0.6802, 0.0198, 0.9619], ["Ta", 0.5393, 0.7608, 0.894], ["O", 0.3748, 0.1803, 0.6405], ["Al", 0.6914, 0.1385, 0.9257], ["O", 0.4003, 0.4288, 0.7301], ["Al", 0.1949, 0.4715, 0.6096], ["Al", 0.9337, 0.2327, 0.873], ["Ta", 0.3198, 0.9498, 0.8319], ["Al", 0.0475, 0.3896, 0.5334], ["Ta", 0.1124, 0.4306, 0.7436], ["O", 0.8673, 0.8785, 0.9878], ["O", 0.303, 0.9172, 0.7671], ["Al", 0.7678, 0.0609, 0.5977], ["O", 0.7739, 0.8019, 0.4894], ["Ta", 0.3233, 0.9132, 0.5257], ["O", 0.1905, 0.5187, 0.9592], ["Al", 0.7998, 0.4952, 0.7777], ["Ta", 0.0544, 0.8465, 0.893], ["Ta", 0.4515, 0.5059, 0.6786], ["Ta", 0.2495, 0.7332, 0.7595], ["Al", 0.122, 0.1252, 0.9311], ["O", 0.5685, 0.2454, 0.9447], ["O", 0.2217, 0.3205, 0.7878], ["O", 0.9563, 0.4329, 0.7663], ["O", 0.8027, 0.5894, 0.8264], ["O", 0.0488, 0.7547, 0.9545], ["O", 0.1035, 0.5161, 0.6919], ["O", 0.1027, 0.2334, 0.884], ["O", 0.2874, 0.1141, 0.8427], ["O", 0.8403, 0.1992, 0.5841], ["O", 0.6503, 0.8655, 0.8503], ["O", 0.7225, 0.5474, 0.7326], ["Al", 0.2308, 0.1958, 0.5666], ["O", 0.312, 0.7339, 0.8177], ["O", 0.452, 0.8614, 0.5605], ["O", 0.9066, 0.8087, 0.8712], ["O", 0.7104, 0.0769, 0.7884], ["O", 0.6188, 0.1203, 0.4612], ["O", 0.6072, 0.1315, 0.872], ["O", 0.9986, 0.4319, 0.4828], ["O", 0.765, 0.0433, 0.6568], ["O", 0.1619, 0.2836, 0.71], ["O", 0.0332, 0.9974, 0.9182], ["O", 0.3659, 0.7047, 0.7153], ["Ta", 0.2039, 0.1794, 0.6631], ["O", 0.382, 0.3783, 0.9836], ["Al", 0.3302, 0.4033, 0.5194], ["O", 0.0616, 0.2189, 0.9691], ["Ta", 0.9203, 0.8275, 0.7394], ["O", 0.3943, 0.1613, 0.7357], ["O", 0.4457, 0.9523, 0.4804], ["O", 0.4445, 0.4848, 0.4942], ["O", 0.7595, 0.8109, 0.7018], ["O", 0.7713, 0.2801, 0.4975], ["Al", 0.4691, 0.7911, 0.6764], ["Al", 0.9153, 0.5812, 0.589], ["Al", 0.0863, 0.6045, 0.9317], ["O", 0.9397, 0.1844, 0.8182], ["O", 0.5897, 0.0949, 0.597], ["O", 0.3725, 0.8791, 0.9902], ["O", 0.1954, 0.5687, 0.77], ["O", 0.0917, 0.7991, 0.7533], ["O", 0.1542, 0.9042, 0.8471], ["O", 0.2577, 0.301, 0.4856], ["Al", 0.7793, 0.7548, 0.8398], ["O", 0.2346, 0.4686, 0.8568], ["O", 0.5301, 0.3742, 0.6513], ["Ta", 0.2435, 0.2977, 0.8511], ["O", 0.165, 0.0802, 0.6042], ["Ta", 0.5059, 0.2548, 0.6046], ["O", 0.8476, 0.2237, 0.7202], ["Ta", 0.5206, 0.2912, 0.8729], ["Ta", 0.792, 0.5148, 0.8906], ["O", 0.9272, 0.9905, 0.5814], ["O", 0.6215, 0.4207, 0.8777], ["O", 0.4411, 0.3047, 0.8177]]}, "structure_after_r2scan": {"lattice_angstrom": [[10.88, 0.0, 0.0], [0.0, 10.88, 0.0], [0.0, 0.0, 30.621]], "sites_fractional": [["Si", 0.015, 0.0127, 0.4447], ["Si", 0.2165, 0.2254, 0.4415], ["Si", 0.0251, 0.5105, 0.4388], ["Si", 0.2178, 0.7279, 0.4391], ["Si", 0.5165, 0.0195, 0.4408], ["Si", 0.7195, 0.2274, 0.4496], ["Si", 0.5092, 0.5257, 0.4478], ["Si", 0.7172, 0.7288, 0.444], ["Si", 0.124, 0.3695, 0.3946], ["Si", 0.3712, 0.1272, 0.4], ["Si", 0.116, 0.8742, 0.3977], ["Si", 0.3731, 0.6268, 0.4001], ["Si", 0.6177, 0.3753, 0.405], ["Si", 0.8672, 0.125, 0.4043], ["Si", 0.6223, 0.8746, 0.3986], ["Si", 0.8685, 0.6214, 0.4026], ["Si", 0.9921, 0.2444, 0.3551], ["Si", 0.2492, 0.9983, 0.3553], ["Si", 0.9917, 0.746, 0.3553], ["Si", 0.2529, 0.4987, 0.3543], ["Si", 0.4979, 0.2528, 0.3563], ["Si", 0.7516, 0.9991, 0.3559], ["Si", 0.4973, 0.7499, 0.3547], ["Si", 0.746, 0.4952, 0.3572], ["Si", 0.125, 0.125, 0.3109], ["Si", 0.375, 0.375, 0.3109], ["Si", 0.125, 0.625, 0.3109], ["Si", 0.375, 0.875, 0.3109], ["Si", 0.625, 0.125, 0.3109], ["Si", 0.875, 0.375, 0.3109], ["Si", 0.625, 0.625, 0.3109], ["Si", 0.875, 0.875, 0.3109], ["Si", 0.0, 0.0, 0.2665], ["Si", 0.25, 0.25, 0.2665], ["Si", 0.0, 0.5, 0.2665], ["Si", 0.25, 0.75, 0.2665], ["Si", 0.5, 0.0, 0.2665], ["Si", 0.75, 0.25, 0.2665], ["Si", 0.5, 0.5, 0.2665], ["Si", 0.75, 0.75, 0.2665], ["Si", 0.125, 0.375, 0.2221], ["Si", 0.375, 0.125, 0.2221], ["Si", 0.125, 0.875, 0.2221], ["Si", 0.375, 0.625, 0.2221], ["Si", 0.625, 0.375, 0.2221], ["Si", 0.875, 0.125, 0.2221], ["Si", 0.625, 0.875, 0.2221], ["Si", 0.875, 0.625, 0.2221], ["Si", 0.0, 0.25, 0.1776], ["Si", 0.25, 0.0, 0.1776], ["Si", 0.0, 0.75, 0.1776], ["Si", 0.25, 0.5, 0.1776], ["Si", 0.5, 0.25, 0.1776], ["Si", 0.75, 0.0, 0.1776], ["Si", 0.5, 0.75, 0.1776], ["Si", 0.75, 0.5, 0.1776], ["Si", 0.125, 0.125, 0.1332], ["Si", 0.375, 0.375, 0.1332], ["Si", 0.125, 0.625, 0.1332], ["Si", 0.375, 0.875, 0.1332], ["Si", 0.625, 0.125, 0.1332], ["Si", 0.875, 0.375, 0.1332], ["Si", 0.625, 0.625, 0.1332], ["Si", 0.875, 0.875, 0.1332], ["Si", 0.9998, 0.0027, 0.0892], ["Si", 0.2578, 0.2438, 0.0892], ["Si", 0.0034, 0.5024, 0.0887], ["Si", 0.249, 0.7499, 0.087], ["Si", 0.5022, 0.0025, 0.0891], ["Si", 0.7471, 0.2493, 0.0888], ["Si", 0.5014, 0.5012, 0.0874], ["Si", 0.7541, 0.743, 0.089], ["Si", 0.1333, 0.3727, 0.0487], ["Si", 0.3914, 0.1322, 0.041], ["Si", 0.1313, 0.8896, 0.0434], ["Si", 0.3747, 0.622, 0.0413], ["Si", 0.6304, 0.3784, 0.0424], ["Si", 0.8698, 0.1225, 0.0451], ["Si", 0.6264, 0.8704, 0.0484], ["Si", 0.8825, 0.6265, 0.0409], ["Si", 0.9872, 0.2684, 0.0082], ["Si", 0.2832, 0.9921, 0.9988], ["Si", 0.9825, 0.7882, 0.0023], ["Si", 0.2722, 0.4675, 0.0004], ["Si", 0.4961, 0.2783, 0.9933], ["Si", 0.7621, 0.9733, 0.0033], ["Si", 0.4806, 0.7782, 0.0033], ["Si", 0.7813, 0.473, 0.9988], ["O", 0.877, 0.374, 0.8692], ["O", 0.5837, 0.8542, 0.6364], ["O", 0.8431, 0.6028, 0.6395], ["O", 0.3375, 0.8281, 0.6438], ["Ta", 0.1862, 0.8882, 0.6294], ["O", 0.9324, 0.9797, 0.7191], ["Al", 0.3768, 0.2887, 0.7631], ["O", 0.5242, 0.914, 0.7106], ["O", 0.0013, 0.1583, 0.6486], ["O", 0.7295, 0.4986, 0.9496], ["Al", 0.0089, 0.6244, 0.6632], ["O", 0.0585, 0.559, 0.6107], ["O", 0.6283, 0.3315, 0.573], ["O", 0.6161, 0.6272, 0.4614], ["O", 0.3608, 0.291, 0.8976], ["O", 0.42, 0.8813, 0.8777], ["O", 0.2559, 0.7908, 0.4853], ["O", 0.164, 0.6834, 0.8896], ["O", 0.292, 0.0742, 0.5326], ["Al", 0.9952, 0.135, 0.5898], ["O", 0.8952, 0.4335, 0.56], ["O", 0.5629, 0.6373, 0.6728], ["O", 0.9707, 0.9468, 0.4917], ["O", 0.9431, 0.5662, 0.9133], ["O", 0.2536, 0.051, 0.9513], ["O", 0.4348, 0.6271, 0.8819], ["O", 0.5435, 0.7495, 0.9547], ["O", 0.8892, 0.3711, 0.9902], ["Al", 0.6203, 0.0055, 0.83], ["O", 0.8327, 0.8096, 0.7886], ["Al", 0.4324, 0.0016, 0.7469], ["O", 0.196, 0.0078, 0.6786], ["Al", 0.5648, 0.9241, 0.5862], ["O", 0.6943, 0.6697, 0.8861], ["O", 0.4827, 0.9904, 0.8022], ["Ta", 0.8135, 0.2038, 0.7791], ["O", 0.321, 0.5198, 0.6384], ["O", 0.9089, 0.7157, 0.5573], ["O", 0.193, 0.4555, 0.5486], ["O", 0.8338, 0.1595, 0.9078], ["O", 0.729, 0.3444, 0.7925], ["Al", 0.6669, 0.9199, 0.6794], ["O", 0.1836, 0.3057, 0.6157], ["O", 0.9236, 0.6582, 0.712], ["O", 0.0659, 0.231, 0.5482], ["O", 0.1994, 0.859, 0.569], ["O", 0.3748, 0.2933, 0.562], ["Ta", 0.8675, 0.8652, 0.5335], ["O", 0.7133, 0.9278, 0.5619], ["Al", 0.8933, 0.1003, 0.6846], ["Al", 0.7545, 0.6365, 0.6892], ["Al", 0.7769, 0.3176, 0.5504], ["O", 0.1196, 0.1163, 0.4566], ["O", 0.1236, 0.6176, 0.4533], ["Al", 0.285, 0.616, 0.8598], ["O", 0.0738, 0.7763, 0.6526], ["O", 0.6808, 0.0127, 0.9613], ["Ta", 0.5406, 0.7531, 0.8944], ["O", 0.3696, 0.176, 0.6397], ["Al", 0.6898, 0.1327, 0.9259], ["O", 0.4, 0.4197, 0.7293], ["Al", 0.1905, 0.4665, 0.6083], ["Al", 0.9352, 0.2269, 0.8727], ["Ta", 0.3198, 0.9409, 0.8312], ["Al", 0.043, 0.3866, 0.5319], ["Ta", 0.1107, 0.4215, 0.7421], ["O", 0.8699, 0.8775, 0.9868], ["O", 0.3042, 0.9076, 0.7659], ["Al", 0.7645, 0.0558, 0.5964], ["O", 0.7702, 0.7982, 0.4882], ["Ta", 0.3239, 0.909, 0.5239], ["O", 0.1925, 0.5146, 0.959], ["Al", 0.7995, 0.4876, 0.7773], ["Ta", 0.0542, 0.8401, 0.8925], ["Ta", 0.4471, 0.5025, 0.6785], ["Ta", 0.2496, 0.7243, 0.7582], ["Al", 0.1239, 0.1202, 0.9307], ["O", 0.5663, 0.2398, 0.9447], ["O", 0.2237, 0.3122, 0.7868], ["O", 0.9554, 0.4241, 0.7658], ["O", 0.8034, 0.5822, 0.8256], ["O", 0.0498, 0.752, 0.9543], ["O", 0.0962, 0.5055, 0.6903], ["O", 0.1044, 0.2265, 0.883], ["O", 0.2881, 0.1045, 0.8418], ["O", 0.8345, 0.1951, 0.5825], ["O", 0.6518, 0.858, 0.8503], ["O", 0.7211, 0.5397, 0.7322], ["Al", 0.2248, 0.1923, 0.5635], ["O", 0.3115, 0.7224, 0.8163], ["O", 0.4483, 0.8541, 0.5601], ["O", 0.9073, 0.8028, 0.8697], ["O", 0.7113, 0.0711, 0.7896], ["O", 0.6177, 0.1181, 0.4606], ["O", 0.6037, 0.1219, 0.8727], ["O", 0.9952, 0.4326, 0.4819], ["O", 0.7622, 0.0361, 0.6557], ["O", 0.1599, 0.2743, 0.709], ["O", 0.0356, 0.9935, 0.9155], ["O", 0.3663, 0.6913, 0.7134], ["Ta", 0.1994, 0.1739, 0.6606], ["O", 0.3834, 0.3755, 0.9827], ["Al", 0.3268, 0.4012, 0.5184], ["O", 0.0587, 0.2141, 0.9674], ["Ta", 0.9185, 0.818, 0.738], ["O", 0.4028, 0.153, 0.737], ["O", 0.4478, 0.9496, 0.4802], ["O", 0.4404, 0.4819, 0.4926], ["O", 0.7584, 0.803, 0.7], ["O", 0.7688, 0.2786, 0.4959], ["Al", 0.4674, 0.7836, 0.6745], ["Al", 0.9096, 0.5765, 0.5876], ["Al", 0.0879, 0.6017, 0.9324], ["O", 0.9418, 0.1781, 0.8177], ["O", 0.5852, 0.0909, 0.5966], ["O", 0.3743, 0.8756, 0.9888], ["O", 0.1951, 0.5597, 0.7675], ["O", 0.0916, 0.7887, 0.7516], ["O", 0.1547, 0.8931, 0.8456], ["O", 0.2523, 0.2948, 0.4867], ["Al", 0.7793, 0.7472, 0.8393], ["O", 0.2352, 0.4628, 0.8553], ["O", 0.5244, 0.3709, 0.6499], ["Ta", 0.2448, 0.2922, 0.8504], ["O", 0.1601, 0.0765, 0.602], ["Ta", 0.5019, 0.2516, 0.6033], ["O", 0.8457, 0.2138, 0.7199], ["Ta", 0.5212, 0.2834, 0.8743], ["Ta", 0.7954, 0.5083, 0.8906], ["O", 0.9226, 0.9863, 0.5809], ["O", 0.6244, 0.4116, 0.8773], ["O", 0.44, 0.2959, 0.8187]]}, "definitions": "The barrier for holes is the channel's valence edge less the insulator's, and that for electrons is the insulator's conduction edge less the channel's. By our own rule, the glass's valence edge passes over one filled level for every 20 anions, which in oxides usually puts it 0.2 to 0.7 eV under the highest, and with nitrogen can put it further. Its conduction edge passes over up to as many empty levels that are spread over fewer than ten atoms.", "run_times": ["r²SCAN and HSE06 on the channel's crystal in our DFT code (8 atoms): 26 s on 16 vCPUs (Intel Xeon).", "melt, quench and vibrations of the glass with PET-MAD, 6 runs (110 atoms): 2,132 to 2,252 s each on 4 vCPUs (AMD EPYC).", "r²SCAN relaxation of the glass in our DFT code, 6 runs (110 atoms): 205 to 323 s each on 16 vCPUs (AMD EPYC, Intel Xeon).", "levels of the glass in our DFT code, once with HSE06 and twice with dielectric-dependent PBE0, 6 runs (110 atoms): 183 to 778 s each on 16 vCPUs (AMD EPYC, Intel Xeon).", "melt and quench of the insulator on the channel with PET-MAD, 10 runs (220 atoms): 683 to 1,716 s each on 16 vCPUs (AMD EPYC, Intel Xeon).", "r²SCAN relaxation of the stack in our DFT code, 10 runs (220 atoms): 88 to 521 s each on 16 vCPUs (AMD EPYC, Intel Xeon)."]}